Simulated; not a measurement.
{"formula": "Ca8PtSn2", "space_group": "C2/m", "property": "relaxed structure and formation energy", "method": {"name": "r²SCAN", "program": "dft", "known_error": "On alloys and other crystals with few anions or none in our tests, it missed measured formation enthalpies by 0.05 eV per atom and volumes by 1.5% on average. Its competing phases and elements may have used any of our builds. Put on one zero, their energies agreed within 0.13 meV per atom in nine of ten, but about one magnetic run in fifty ended in another state."}, "notes": ["A learned potential took the relaxation's first steps, and DFT finished it. No distortion of lower symmetry was looked for, except any that an order of spins or orbitals brings, so the crystal may be unstable against one.", "The values with spin–orbit coupling rest on a further run, with no atom moved. All the others leave it out.", "The hull is built from a list of measured and predicted phases of these elements, in the same method. Most of those were relaxed by a learned potential and then loosely by DFT, which in a few left the potential's cell as it was.", "In our tests the cohesive energies of 22 transition metals missed by 0.4 eV per atom on average, and a compound carries its elements' errors in proportion.", "The states at the Fermi level are averaged over about 0.1 eV.", "A label such as Ca1 counts that element's sites, in the structure's order.", "The formation energy is relative to fcc Ca, fcc Pt and grey Sn.", "Our list of phases has no other structure of this formula, so none was compared.", "r²SCAN puts grey tin, the reference for Sn, about 0.1 eV per atom too far below white tin, the metal (against the real difference in Mehl et al., arXiv:2010.07168). So a metal's formation energy can be about 0.1 eV too high for each Sn atom, as our fit to measured intermetallics also finds, with a wide scatter. That changes its energy above the hull only where elemental Sn is a competing phase."], "structure": {"cell": {"a": 18.846, "b": 5.312, "c": 7.197, "beta": 109.09}, "sites": [["Ca", "4i", 0.0952, 0, 0.4154], ["Ca", "4i", 0.1473, 0, 0.9405], ["Ca", "4i", 0.2941, 0, 0.7183], ["Ca", "4i", 0.4788, 0, 0.2045], ["Pt", "2a", 0, 0, 0], ["Sn", "4i", 0.3161, 0, 0.2949]], "relaxed_in": "r²SCAN", "before_relaxation": {"source": "a calculated one from the Alexandria database", "space_group": "C2/m", "cell": {"a": 18.829, "b": 5.341, "c": 7.21, "beta": 109.15}, "sites": [["Ca", "4i", 0.0956, 0, 0.4174], ["Ca", "4i", 0.1479, 0, 0.9422], ["Ca", "4i", 0.2949, 0, 0.7182], ["Ca", "4i", 0.4792, 0, 0.206], ["Pt", "2a", 0, 0, 0], ["Sn", "4i", 0.3162, 0, 0.2942]]}}, "values": {"formation_energy_eV_per_atom": -0.6, "energy_above_hull_meV_per_atom": 53, "cohesive_energy_eV_per_atom": 3.22, "band_gap_eV": 0.0, "states_at_fermi_level_per_eV_per_atom": 0.3, "unenhanced_sommerfeld_coefficient_mJ_per_K2_per_mol_of_atoms": 0.71, "density_g_per_cm3": 3.67, "volume_Å3_per_atom": 30.95, "magnetic_order": "none", "formation_energy_with_spin_orbit_eV_per_atom": -0.594, "band_gap_with_spin_orbit_eV": 0.0, "states_at_fermi_level_with_spin_orbit_per_eV_per_atom": 0.31, "dimensions_of_bonding": 3, "is_polar": false, "nearest_neighbours_Å": {"Ca–Pt": 2.94, "Ca–Sn": 3.21}, "neighbours": {"Ca1": "1 Pt at 2.94 Å, 2 Sn at 3.45 Å and 6 Ca at 3.46 to 3.69 Å", "Ca2": "1 Pt at 2.94 Å, 3 Sn (2 at 3.34 and 1 at 3.36 Å) and 6 Ca at 3.49 to 3.62 Å", "Ca3": "4 Sn (1 at 3.21, 2 at 3.35 and 1 at 4.03 Å) and 10 Ca at 3.54 to 4.13 Å", "Ca4": "2 Pt at 3.12 Å, 8 Ca (5 at 3.29 to 3.49 and 3 at 4.05 to 4.13 Å) and 1 Sn at 3.34 Å", "Pt": "8 Ca (4 at 2.94 and 4 at 3.12 Å) [cube]", "Sn": "10 Ca (9 at 3.21 to 3.45 and 1 at 4.03 Å) [1 more Ca at 4.34 Å]"}, "lowest_mixture_of_other_formulas": [{"formula": "Ca2Sn", "space_group": "Pnma", "share_of_atoms": 0.545, "formation_energy_eV_per_atom": -0.766, "structure_is_from": "the Materials Project"}, {"formula": "Ca5Pt", "space_group": "Pnma", "share_of_atoms": 0.327, "formation_energy_eV_per_atom": -0.432, "structure_is_by_analogy": true}, {"formula": "Ca5Pt2", "space_group": "C2/c", "share_of_atoms": 0.127, "formation_energy_eV_per_atom": -0.738, "structure_is_from": "the Materials Project"}], "energy_above_that_mixture_meV_per_atom": 53}, "notes_on_the_results": {"notes": ["The relaxed crystal is itself among the listed phases, one from Alexandria.", "No moments survive from a start with parallel spins."]}, "run_times": {"relaxation_and_ground_state": ["The learned potential PET-MAD, first guess at the structure, which DFT may not use (11 atoms): 12 s on 4 vCPUs (AMD EPYC).", "r²SCAN single point, 2 runs (11 atoms): 16 s (120 k-points, light settings) and 36 s (36 k-points, spin-polarised) on 4 vCPUs (AMD EPYC).", "r²SCAN single point, 2 runs (11 atoms): 13 s (120 k-points, spin-polarised, light settings) and 15 s (315 k-points) on 16 vCPUs (AMD EPYC).", "r²SCAN relaxation (11 atoms, 144 k-points, 4 steps): 11 s on 16 vCPUs (AMD EPYC).", "r²SCAN single point with band energies (11 atoms, 144 k-points, bands at 204 k-points): 21 s on 16 vCPUs (AMD EPYC).", "r²SCAN single point with density of states (11 atoms, 72 k-points, 576-point k-mesh for the density of states): 12 s on 16 vCPUs (AMD EPYC).", "r²SCAN+SOC single point with density of states (11 atoms, 72 k-points, 576-point k-mesh for the density of states): 44 s on 16 vCPUs (Intel Xeon).", "Together these used 35 vCPU-minutes."]}}